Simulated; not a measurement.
{"formula": "Mg3BN3", "space_group": "P6_3/mmc", "property": "vacancy", "of": {"defect": "Mg vacancy", "site": ["Mg", "4f", "1/3", "2/3", 0.1227], "charge": 0}, "method": {"name": "r²SCAN supercell, relaxed in a fixed cell", "program": "dft", "known_error": "In 25 pure metals the vacancy's energy was 0.3 eV from the measured one on average and up to 1.1 eV off, and five vacancies other than O's in compounds with a gap were 0.2 to 1.1 eV too low; no alloy or metallic compound was checked, and of magnetic compounds only two oxides, whose O vacancies were 0.3 and 0.9 eV too high."}, "notes": ["It is in a supercell of 126 atoms that repeats every 10.6 Å.", "In the compound the chemical potential of Mg is at most its element's, and wherever it is lower, the vacancy costs less by as much.", "Only the neutral defect was calculated, though in a crystal with a gap a charged one may cost less.", "An element's sites are numbered in the order in which the structure lists them.", "The remaining notes are on the crystal's structure and ground state.", "The gap in r²SCAN is typically 20 to 30% too narrow, by our tests."], "caution": "Some of these results are doubtful; see the notes after them.", "structure": {"cell": {"a": 3.535, "c": 16.006}, "sites": [["Mg", "2b", 0, 0, 0.25], ["Mg", "4f", "1/3", "2/3", 0.1227], ["B", "2a", 0, 0, 0], ["N", "2c", "1/3", "2/3", 0.25], ["N", "4e", 0, 0, 0.0837]], "relaxed_in": "r²SCAN", "starting_structure": "a measured one from the Crystallography Open Database"}, "values": {"formation_energy_with_its_atom_put_in_its_element_eV": 5.12, "the_same_with_no_atom_moved_eV": 6.84, "element_as": "hcp Mg (space group P6_3/mmc)", "change_of_net_moment_muB": 2.0}, "ground_state": {"method": "r²SCAN", "program": "dft", "energy_above_hull_meV_per_atom": 16, "magnetic_order": "none"}, "notes_on_the_results": {"notes": ["Of the sites that DFT relaxed, the cheapest is Mg2.", "Relaxing moves the nearest atoms: 4 N by 0.19 Å outwards on average. The distances that shorten by 0.4 Å or more, to under 3.6 Å, are 3 Mg–N from 2.66 to 2.19 Å and 3 B–Mg from 4.00 to 3.49 Å.", "The crystal's gap in r²SCAN is 1.83 eV, and the vacancy leaves 2.0 holes in the valence band or near it. Electrons or holes crowd the band of so small a cell, and an estimate of that, 0.07 eV, has been taken off the energy.", "Many real oxides, nitrides and halides trap a hole on one or two anions beside a cation's vacancy, and a functional without exact exchange tends to spread it. So such a vacancy's empty levels may lie much deeper in the gap, and nothing here shows that it is a shallow acceptor.", "A learned potential (PET-OMat) gave DFT its first guesses, and found no other low minimum by pushing the atoms around this vacancy. From the undistorted crystal, DFT reached the same energy. Three further starting structures for DFT had a new bond between two of the vacancy's anions. Those gave no clearly lower form. Also relaxed: Mg1, 0.13 eV higher (its largest move is N's 0.15 Å); Mg2 from a starting structure with bonded anions, 2.23 eV higher (its largest move is N's 1.00 Å and its shortest new contact is N–N at 1.62 Å); Mg2 from a starting structure with bonded anions, 3.18 eV higher (its largest move is N's 1.05 Å, its shortest new contact is N–N at 1.54 Å and its highest filled level lies about 0.4 eV above the valence band).", "The remaining notes are on the crystal's structure and ground state.", "Only estimates put some other structures of this formula higher, so one may still be lower. They rest partly on a stored DFT result in the DFT code's r²SCAN+rVV10, shifted by a fit to the scale of the DFT code's r²SCAN, and partly on a structure that a learned potential relaxed, and DFT didn't."]}, "run_times": {"this_property": ["The learned potential PET-OMat, relaxations of a supercell with a vacancy (125 atoms, 2 defect positions): 3.0 min on 16 vCPUs (Intel Xeon).", "r²SCAN relaxation in a fixed cell, 11 runs (2×2×2 k-mesh): from 33 s (125 atoms, 5 steps) to 1.7 min (125 atoms, 9 steps) on 16 vCPUs (AMD EPYC), summing to 12 min.", "r²SCAN single point, 18 runs (125 atoms, spin-polarised): from 39 s to 2.3 min (both of those: 2×2×2 k-mesh) on 16 vCPUs (AMD EPYC), summing to 21 min.", "r²SCAN single point, 2 runs (14 atoms): 6 s (72 k-points) and 7 s (162 k-points) on 4 vCPUs (AMD EPYC).", "Together these used 9.8 vCPU-hours.", "Its runs, timed or not, include those on the perfect crystal, but not any shared ones behind its element's energy."]}}